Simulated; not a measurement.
{"formula": "Sb2AsS2", "space_group": "C2/m", "property": "core-level shift in X-ray photoemission", "of": {"line": "Sb 3d", "reference": "antimony, in space group 166"}, "method": {"name": "r²SCAN without spin–orbit coupling, with a core electron taken out of one atom in a supercell of 50 atoms, and the valence electrons relaxed (ΔSCF). Our own script subtracts the reference crystal's result", "program": "VASP 6.6.1, with our DFT code and pydefect 0.10.1 for a charged supercell's images", "known_error": "In our tests on 31 lines of mostly covalent crystals with a gap and no oxygen or halogen, it missed the measured shifts by 0.3 eV on average, usually too high, and by about 0.9 in diamond, AlN and ZnS, while in ionic oxides most shifts were about 1 eV too high."}, "notes": ["The hole leaves the supercell charged. The screening part includes a correction of +0.13 eV for its periodic images, with the electrons' permittivity of 12.5 to 16.1 that our DFT code gives in r²SCAN.", "Counted from the valence band's top, as the known error's measurements of such crystals are too, a shift tells as much of that top as of the atom's charge. Counted from the Fermi level, as most spectra are, the line would lie higher by up to that top's real distance from the conduction band. The top is r²SCAN's, whose error differs between kinds of state, so a small shift between two crystals with unlike tops may be the functional's.", "If the valence band's top is mainly of the p states of Sb, spin–orbit coupling would raise it, and the shift with it, by tenths of an eV.", "The sites of Sb are numbered as the structure lists them, and a value without a site is the mean over its atoms.", "A positive shift is a higher binding energy than the reference's. The initial-state part is from the level's depth in the ground state, and the screening part is positive where the hole is screened less well than in the reference. Satellites, vibrations and surfaces are left out.", "The level's depth is from the crystal's own cell, and the screening part from two runs of the supercell with the same settings, with the hole and without. There the hole's atom is a species of its own, and the others may have softer PAW files.", "The reference was calculated at its measured structure."], "caution": "The crystal's structure or ground state is in some doubt; see the notes after the results.", "values": {"binding_energy_from_the_valence_band_top_eV": 528.83, "binding_energy_shift_eV": 0.63, "initial_state_part_eV": 0.05, "screening_part_eV": 0.58, "binding_energy_from_the_valence_band_top_by_site_eV": {"Sb1": 528.47, "Sb2": 529.19}, "binding_energy_shift_by_site_eV": {"Sb1": 0.27, "Sb2": 0.99}, "initial_state_part_by_site_eV": {"Sb1": -0.22, "Sb2": 0.32}, "screening_part_by_site_eV": {"Sb1": 0.49, "Sb2": 0.66}, "counted_from": "the valence band's top", "reference_counted_from": "the Fermi level"}, "structure": {"cell": {"a": 10.886, "b": 3.95, "c": 12.748, "beta": 116.45}, "sites": [["Sb", "4i", 0.0499, 0, 0.3301], ["Sb", "4i", 0.1909, 0, 0.1011], ["As", "4i", 0.3949, 0, 0.5117], ["S", "4i", 0.2037, 0, 0.737], ["S", "4i", 0.3996, 0, 0.0748]], "relaxed_in": "r²SCAN+rVV10", "starting_structure": "a measured one from the Crystallography Open Database"}, "ground_state": {"method": "r²SCAN+rVV10", "program": "our DFT code", "energy_above_hull_meV_per_atom": 0, "magnetic_order": "none"}, "notes_on_the_results": {"notes": ["The remaining notes are on the crystal's structure and ground state.", "In r²SCAN+rVV10, a gap as narrow as this crystal's is often half the real one, or less."]}, "run_times": {"this_property": ["Our DFT code, r²SCAN DFPT permittivity and Born charges with their ground state (10 atoms, 144 k-points, 144-point k-mesh for the density and further k-points of its own for the field's response): 79 s on 16 vCPUs (AMD EPYC).", "pydefect, image-charge correction: 2 s on 4 vCPUs (Intel Xeon).", "Its runs, timed or not, include those on its reference."]}}